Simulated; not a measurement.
{"formula": "Ca2Zn6Sn3", "space_group": "P-62m", "property": "optical response and colour of a metal", "method": {"name": "r²SCAN", "program": "dft", "known_error": "In our tests on 21 metals, its reflectance near 633 nm missed the measured one by 4 percentage points in the median, but by 19 to 28 in copper, TiN and AuAl₂, and in an earlier test by 38 in VN."}, "notes": ["The spectrum is that of independent particles, without local fields or spin–orbit coupling. The free electrons' damping isn't calculated, but taken as 0.1 eV. The transitions between bands are smeared by 0.1 eV, and their lifetimes, which would smooth peaks and dips, are left out.", "A reflectance is a flat surface's at normal incidence, and the colour is that of its mirror reflection in daylight. They and ε are means over polarisations. The film is free-standing and has that mean ε, and the sunlight is AM1.5G. The sphere is far smaller than the wavelength, and a value for a range is a mean over photon energy.", "The lowest plasmon is taken as the first energy at which ε₁ rises through zero with an ε₂ under 2, or under 5 if that zero is sharp. The strongest peak of energy loss can lie far higher. Over 8 eV ε₁ often grazes zero, so the plasmon can be many eV wide, and another zero could have counted. Its energy hasn't been tested against measurement.", "The remaining notes are on the crystal's structure and ground state.", "r²SCAN puts grey tin, the reference for Sn, about 0.1 eV per atom too far below white tin, the metal (against the real difference in Mehl et al., arXiv:2010.07168). So a metal's formation energy can be about 0.1 eV too high for each Sn atom, as our fit to measured intermetallics also finds, with a wide scatter. That changes its energy above the hull only where elemental Sn is a competing phase."], "structure": {"cell": {"a": 7.943, "c": 4.358}, "sites": [["Ca", "2c", "1/3", "2/3", 0], ["Zn", "3f", 0.1807, 0, 0], ["Zn", "3g", 0.7119, 0, 0.5], ["Sn", "3g", 0.3736, 0, 0.5]], "relaxed_in": "r²SCAN", "starting_structure": "a calculated one from the Open Quantum Materials Database"}, "values": {"unscreened_plasma_energy_of_free_electrons_eV": 3.18, "least_unscreened_plasma_energy_over_polarisations_eV": 2.53, "polarisation_of_plasmon_and_onset": "along c", "lowest_plasmon_eV": 12.49, "interband_onset_eV": null, "reflectance_percent": {"450 nm": 63, "550 nm": 58, "633 nm": 51, "650 nm": 51}, "permittivity_at_633_nm": {"ε1": 16, "ε2": 23}, "interband_ε2": {"0.5 eV": 12, "0.75 eV": 18, "1 eV": 23, "1.25 eV": 18, "1.5 eV": 22, "2 eV": 24, "3 eV": 22, "5 eV": 5.6}, "colour_CIELAB": {"L*": 81, "a*": -3, "b*": -6, "C*": 7}, "sunlight_absorbed_by_an_opaque_piece_percent": 45, "daylight_through_a_10_nm_film_percent": 12, "width_of_hyperbolic_range_eV": 0.0, "absorption_of_a_small_sphere_in_water_um2_per_um3": {"400 to 700 nm": 7.9, "700 to 1350 nm": 3.8}, "mean_interband_ε2_from_800_to_2500_nm": 19}, "ground_state": {"method": "r²SCAN", "program": "dft", "energy_above_hull_meV_per_atom": 70, "magnetic_order": "none"}, "notes_on_the_results": {"notes": ["The free electrons' plasma energy is 3.18 eV (2.5 across c and 4.2 along c). The plasmon is given for light polarised along c, where the crystal conducts best. That polarisation's ε₁ first rises through zero at 0.81 eV, but with an ε₂ of 16 that is too damped to count as a plasmon. The lowest zero that is sharp, or has little loss, is the plasmon at 12.49 eV.", "Up to 8 eV, the mean ε₂ of the transitions between bands has local peaks of 24 at 0.9 eV and 38 at 2.4 eV. For light polarised along c, the ε₂ of the transitions between bands is already over 1 at 0.3 eV, the lowest energy that is looked at, so no onset is given. A clear window, in which it stays under 1 just above the plasmon, is looked for only where the plasmon lies under 5 eV.", "At 633 nm, depending on the polarisation, it reflects 53% across c and 47% along c, a contrast of 6 points.", "The absorption of a small sphere of it in water has no strong, clear peak between 0.5 and 5 eV, but rises to 79 μm² per μm³ by 5 eV. The sphere's plasmon needs ε₁ near −3.5 and a small ε₂.", "From 0.43 eV to 0.81 eV, ε₁ is negative for one polarisation and positive for another. But to count as hyperbolic it has to be larger in size than ε₂ in both, and no such range is 0.05 eV wide. Within that stretch it comes nearest at 0.61 eV, where ε is 17 + 18i across c and −16 + 16i along c."]}, "run_times": {"this_property": ["r²SCAN single point with independent-particle optics (11 atoms, 360 k-points, 146 bands, k·p interpolation between the k-points): 89 s on 4 vCPUs (AMD EPYC)."]}}